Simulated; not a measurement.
{"material": "amorphous C₉₄Si₆ at 2.103 g/cm³", "family": "covalent amorphous films", "design": {"base": "C", "second": "Si", "second_percent": 6, "third": null, "third_percent": 0, "fourth": null, "fourth_percent": 0, "packing": 64}, "nominal_atomic_percent": {"C": 94.0, "Si": 6.0}, "method": "Learned potentials (NEPs) cooled 6 melts of about 100 atoms (starting temperature 4600 to 4900 K) at 160 to 680 K/ps, at the design's density. Of several coolings of each, the amorphous one of lowest energy was annealed by the learned potential PET-MAD. The amorphous ones were 5 from NEP89. r²SCAN+rVV10 then relaxed each glass's atoms at 0 K. Springs hindered gas molecules from forming while it was hot, and where there is Si they also hinder any O from bonding to C or H. The density is an input. So fast a quench leaves far more dangling bonds than a real film has, and the composition may really crystallise or unmix. VASP then calculated the cells in r²SCAN+rVV10 at one k-point, without spin. A cell counts as relaxed if no force is over 0.15 eV/Å. A learned potential proposes how the ions follow a strain or a field, and directions in which it slides are pinned. That can leave one cell's modulus a fifth too high. The moduli are Voigt's averages, an upper bound. Neighbours are counted within 0.4 Å of the sum of their covalent radii but not across four-membered rings, and their means are over the atoms other than hydrogen. The mean bond length averages each kind of bond's median, and leaves out bonds to hydrogen. The formation energy is from the elements' crystals and molecules, whose runs had their own cutoff and k-meshes, with no correction. The electrons' responses are plain r²SCAN's. The spectrum is of independent electrons on a finer mesh, with the empty bands raised by HSE06's shift. The index is at 633 nm, from ε∞ in a finite field, with that spectrum's dispersion. A defect's absorption can pull a cell's index below √ε∞.", "check_against_measurements": {"summary": "Against measurements on deposited films, at their measured densities, this method's mean error, and its root-mean-square error in a change, were: Young's modulus 15% high and 31% (9 cases, and 4 with no value); index 31% high and 76% (10 cases, and 7 with no value); dielectric constant κ 4% low and 23% (13 cases, and 1 with no value). Over amorphous materials of all sorts, they were 1% high and 2% for 50 bond lengths, and 1% high and 13% for 53 coordination numbers. The index did no better than predicting no change. No formation energy or thermal conductivity was compared.", "properties": {"Young's modulus": {"bar": "missed, with an error in a change of 31%, against a bar of 22% and 143% for predicting no change", "least_change_taken_as_resolved": "37%"}, "dielectric constant κ": {"bar": "missed, with an error in a change of 23%, against a bar of 15% and 40% for predicting no change", "least_change_taken_as_resolved": "27%"}, "mean bond length": {"bar": "missed, with an error in a change of 2.7% among films, against a bar of 2% and 22% for predicting no change", "least_change_taken_as_resolved": "4%"}, "mean coordination number": {"bar": "missed, with an error in a change of 13% (15% among films), against a bar of 10% and 69% for predicting no change", "least_change_taken_as_resolved": "17%"}}, "failed": {"refractive index": "an error in a change of 76%, against a bar of 3.5% and 18% for predicting no change"}}, "caution": "Some of these results are doubtful; see the notes after them.", "density_g_per_cm3": {"mean": 2.103, "standard_error": 0.0, "cells": 5}, "youngs_modulus_gpa": {"mean": 219.919, "standard_error": 8.526, "cells": 5}, "mean_coordination": {"mean": 3.084, "standard_error": 0.031, "cells": 5}, "mean_bond_length_angstrom": {"mean": 1.506, "standard_error": 0.007, "cells": 5}, "formation_energy_ev_per_atom": {"mean": 0.6, "standard_error": 0.012, "cells": 5}, "pressure_gpa": {"mean": -3.411, "standard_error": 1.76, "cells": 5}, "reuss_lower_bound_on_youngs_modulus_gpa": 165.139, "neighbours": {"C": {"C": {"number": 2.834, "median_distance_angstrom": 1.438}, "Si": {"number": 0.209, "median_distance_angstrom": 1.907}}, "Si": {"C": {"number": 3.267, "median_distance_angstrom": 1.907}, "Si": {"number": 0.467, "median_distance_angstrom": 2.396}}}, "notes_on_the_results": {"remarks": ["1 of the 6 melts ended with crystallites or stacked layers, and is left out.", "Cell 1 gave no response to a field. Its gap in r²SCAN is under 0.25 eV, which is too narrow for a finite field.", "Cell 2 gave no response to a field. Its gap in r²SCAN is under 0.25 eV, which is too narrow for a finite field.", "Cell 3 gave no response to a field. Its gap in r²SCAN is under 0.25 eV, which is too narrow for a finite field.", "Cell 4 gave no response to a field. Its gap in r²SCAN is under 0.25 eV, which is too narrow for a finite field.", "HSE06's highest filled and lowest empty levels at Γ, which may be a defect's, lie 0.26, 0.46, 0.56, 0.24 eV apart in the cells. It puts the six levels on each side of the gap 0.43 eV further apart, on average, than r²SCAN does."]}, "run_times": ["melt and quenches on learned NEPs in LAMMPS, and an anneal on PET-MAD-S 1.6, 6 runs (100 atoms): 3,461 to 6,234 s each on 4 vCPUs (AMD EPYC, Intel Xeon).", "r²SCAN+rVV10 relaxation in VASP, 5 runs (100 atoms): 261 to 769 s each on 16 vCPUs (AMD EPYC, Intel Xeon).", "a step, with no result, 4 runs: 50 to 68 s each on 16 vCPUs (AMD EPYC, Intel Xeon).", "r²SCAN+rVV10 elastic constants in VASP, 5 runs (100 atoms): 740 to 1,098 s each on 16 vCPUs (AMD EPYC).", "HSE06 levels in VASP, 4 runs (100 atoms): 67 to 102 s each on 16 vCPUs (AMD EPYC, Intel Xeon).", "r²SCAN optical spectrum in VASP, 4 runs (100 atoms): 204 to 445 s each on 16 vCPUs (AMD EPYC, Intel Xeon)."]}